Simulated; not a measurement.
{"formula": "CsTl2LaF6", "space_group": "R3", "property": "spin–orbit splittings at the band edges", "method": {"name": "r²SCAN with spin–orbit coupling", "program": "dft", "known_error": "In our tests on 11 semiconductors with no atom heavier than tellurium, r²SCAN's split-off energies were typically 5% under the measured ones (in Carrier and Wei, arXiv:cond-mat/0403409), while its gaps are usually too narrow, and its spin splittings have had only one test against measurement (Sakano et al., arXiv:1205.3005)."}, "notes": ["The bands, and so the gap, were made self-consistent with spin–orbit coupling, with no atom moved.", "Coordinates of k are in the reciprocal axes of the conventional cell.", "The remaining notes are on the crystal's structure and ground state.", "Without spin–orbit coupling, the gap in r²SCAN of a halide of Tl or Pb is typically about 10% too narrow.", "With spin–orbit coupling a gap in r²SCAN is usually too narrow, so it needn't be nearer the real one than the gap without."], "structure": {"cell": {"a": 6.98, "c": 16.564}, "sites": [["Cs", "3a", 0, 0, 0], ["Tl", "3a", 0, 0, 0.2358], ["Tl", "3a", 0, 0, 0.7416], ["La", "3a", 0, 0, 0.5175], ["F", "9b", 0.0657, 0.7257, 0.1256], ["F", "9b", 0.1037, 0.4148, 0.2838]], "relaxed_in": "r²SCAN", "starting_structure": "a calculated one from the Alexandria database"}, "values": {"r²SCAN_gap_without_the_coupling_eV": 4.79, "r²SCAN_gap_with_the_coupling_eV": 4.6, "valence_top_at": "Γ", "conduction_bottom_at": "near k = (0.01, 0.5, 0.97)", "valence_spin_splitting_meV": 0, "valence_spin_splitting_coefficient_α_eV_Å": "under 0.05", "conduction_spin_splitting_meV": 7, "conduction_spin_splitting_coefficient_α_eV_Å": 0.2}, "ground_state": {"method": "r²SCAN", "program": "dft", "energy_above_hull_meV_per_atom": 90, "magnetic_order": "none"}, "notes_on_the_results": {"notes": ["Without the coupling, neither edge is a threefold level that lies clear of the other bands, so no split-off energy is given.", "Spins at the valence edge: the band's two branches lie within 1 meV of each other. Near Γ they have no splitting that is linear in k, or one with a coefficient under 0.05 eV Å. The fit gives about 0.031, which is too small to be resolved here.", "Spins at the conduction edge: the band's two branches lie 6.7 meV apart. The edge lies 0.018 Å⁻¹ from the zone-boundary point k = (0, 0.5, 1), where time reversal makes them meet, and 2.0 meV lower than the band there. Near that point they part by 2αk, with a linear coefficient α of 0.20 eV Å roughly along [2 1 0] and next to nothing across it. The spins keep mostly to one axis, roughly along [0 3 −1]. Their component along it makes up 95% of their squared length, with each direction of k weighted by its splitting squared. The points that are equivalent to it, or nearly, have other axes, and over them all the share is 39%. Rashba's pattern makes up 62% of the spins' squared length, with the same weights."]}, "run_times": {"this_property": ["r²SCAN+SOC single point with band energies (10 atoms, 50 k-points, with a search for the band edges over many further k-points): 32 s on 16 vCPUs (Intel Xeon)."]}}